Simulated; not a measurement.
{"stack_from_the_bottom_up": "Cu(001) | Ru(10-10)", "subject": "The electrical resistance and the adhesion of a clean, sharp join of two conductors, as at the floor of a via in a chip's wiring.", "series": ["Sharp joins of Cu and Ru (what changes is their faces or their orientation, and with those the strains of the match)", "Sharp joins with Cu(001) (what changes is the other conductor, and with it the match of the lattices)", "Sharp joins with Ru(10-10) (what changes is the other conductor, and with it the match of the lattices)"], "method": {"structure": "Plane-wave PAW r²SCAN in our DFT code, at 0 K, with a smooth cutoff centred on 450 eV and no spin–orbit coupling. The slab has 138 atoms and 70 Å², with vacuum beyond it and a dipole correction. Its crystals share one plane lattice, at which each bulk was relaxed along the normal. Each lead's outer planes keep that bulk's spacing, and the upper ones move as one block. The rest was relaxed with 12 k-points in the plane and 0.2 eV of Gaussian smearing, without spin.", "search": "The learned potentials PET-MAD-XS and PET-MAD proposed forms, in 495 relaxations and short anneals. Those varied each crystal's translation and twin, and the number of each lead's atoms at its face (by whole formula units), which come from or go to its bulk. 2 of 2 independent searches ended within 0.01 J/m² of PET-MAD's lowest. r²SCAN relaxed 5 forms, and the lowest that kept both leads' crystals whole is given. The faces, their terminations and orientation, and the repeat were chosen, and not searched. The interfaces were kept sharp, so mixing and reaction weren't tried.", "resistance": "Landauer transmission at zero bias between two semi-infinite perfect crystals, from plane-wave PAW DFT in our DFT code, in r²SCAN, PBEsol and LAK (the meta-GGA of Lebeda, Aschebrock and Kümmel), all on one structure. The junction's potential comes from a slab of 247 atoms, with about 15 Å or more of each crystal, k-points that span 38 Å or more, a Gaussian smearing of 0.1 eV and no search for lower electronic states. Each crystal's potential comes from a bulk run of its own. The plane waves fade out smoothly around 450 eV in r²SCAN, 360 eV in PBEsol and 570 eV in LAK. The conductance per area, G, is averaged over the electrons' energies at 300 K, with the atoms at rest, and is summed over 74 inequivalent k-points in r²SCAN, on a fixed mesh of 12×12. With G₁ and G₂ the perfect crystals' ballistic conductances, the specific resistance is 1/G − (1/G₁ + 1/G₂)/2, a formula that takes the arriving electrons' directions to be randomised. 1 fΩ m² is 10⁻¹⁵ Ω m².", "adhesion": "The work of adhesion parts two materials. A bare lead is left with a perfect, pure face, for which any atoms come from or go to its bulk. Each half keeps the stack's plane lattice, and was shaken and relaxed by r²SCAN, with no search for reconstructions. The energies are single points with 26 k-points and 0.15 eV of smearing, extrapolated to none, each with a search for lower electronic states, which tries other magnetic orders in r²SCAN only. PBEsol and RPBE use r²SCAN's structures, scaled evenly to their own mean volume of the two leads."}, "checks_and_errors": {"resistance": "This method missed its lab check. On sharp joins of 27 pairs of elemental metals, the main method differed from the resistances measured in cold, mostly sputtered multilayers by a factor of 1.8 on average, with 16 too high, and several off by over threefold. A magnet counted by a quarter of the sum of its two spins' resistances. Without the 4 pairs that mix most in those samples the mean factor was 1.6. Where two pairs' measurements differ by over 75%, it ordered them rightly 83% of the time. Through a layer of h-BN it was many orders of magnitude under the one measurement, whose transferred sheet may not have been in clean contact. We found no usable measurement for a conducting liner, a residue or a compound's join. As a second code, SIESTA with TBtrans repeated 88 of our smaller junctions in PBEsol, on the same structures and by the same formula. Of those, 53 had a liner or residue, and 81 were drawn at random. It gave no result on 2 more. It hadn't finished 2 more. Our DFT code's whole resistance differed from SIESTA's by a median 1.9%, and by at most 17%.", "adhesion": "Works of adhesion missed our lab check, on 12 similar pairs, nearly all with Cu. Clean cells at 0 K differed from the measurements, most of which were made hot, by 99% of their size on average (10 too high).", "our_tests_of_these_stacks": "In 12 stacks, longer leads with refined k-points moved the resistance by under 4%, but by 9% through graphene. In eight, denser k-points moved the work by under 1%. Relaxing 4 Å more of each lead moved the work by up to 3%, and the resistance by up to 4% in six joins and by 5, 9 and 21% through three crystalline films. In 12 joins drawn at random, a search of twice the effort from another seed found a form over 0.01 J/m² lower once, by 0.02 J/m². Another orientation can change both values far more.", "limits": "A real join is often rough, mixed or contaminated. A small repeat has no widely spaced misfit dislocations, and fixes the crystals' orientation and strain."}, "layers_in_r²SCAN": {"lower Cu": {"crystal": "fcc", "surface_cells": 11, "principal_strains_in_the_plane_percent": [1.0, -1.8], "strain_along_the_normal_percent": 0.5}, "upper Ru": {"crystal": "hcp", "surface_cells": 6, "principal_strains_in_the_plane_percent": [1.8, -1.0], "strain_along_the_normal_percent": -0.2, "least_angle_between_its_closest_rows_and_those_of_the_crystal_below_deg": 18}, "atoms_added_to_the_lower_and_the_upper_lead's_perfect_face": [1, 0]}, "resistance": {"by_method": {"r²SCAN": {"specific_resistance_fOhm_m2": 0.895, "conductance_per_fOhm_m2": 0.589, "perfect_crystal's_ballistic_conductance_per_fOhm_m2": {"lower Cu": 1.11, "upper Ru": 1.42}, "percent_of_channels_reflected": {"lower Cu": 46.9, "upper Ru": 58.5}, "percent_that_must_reflect_for_want_of_a_channel_at_the_same_wavevector_of_this_cell": {"lower Cu": 1.0, "upper Ru": 22.0}, "change_in_the_resistance_on_every_other_k_point_percent": 0.5}, "PBEsol": {"specific_resistance_fOhm_m2": 0.903, "conductance_per_fOhm_m2": 0.5859, "perfect_crystal's_ballistic_conductance_per_fOhm_m2": {"lower Cu": 1.11, "upper Ru": 1.41}, "percent_of_channels_reflected": {"lower Cu": 47.4, "upper Ru": 58.4}, "percent_that_must_reflect_for_want_of_a_channel_at_the_same_wavevector_of_this_cell": {"lower Cu": 1.0, "upper Ru": 22.0}, "change_in_the_resistance_on_every_other_k_point_percent": 0.5}, "LAK": {"specific_resistance_fOhm_m2": 0.89, "conductance_per_fOhm_m2": 0.5908, "perfect_crystal's_ballistic_conductance_per_fOhm_m2": {"lower Cu": 1.11, "upper Ru": 1.42}, "percent_of_channels_reflected": {"lower Cu": 46.7, "upper Ru": 58.5}, "percent_that_must_reflect_for_want_of_a_channel_at_the_same_wavevector_of_this_cell": {"lower Cu": 1.0, "upper Ru": 23.0}, "change_in_the_resistance_on_every_other_k_point_percent": 0.9}}, "range_across_methods_as_percent_of_their_mean": 1.5, "what_it_adds_to_a_via_of_10_by_10_nm_in_r²SCAN_ohm": 8.95, "specific_resistance_if_the_join_scattered_every_electron_at_random_from_r²SCAN's_leads_fOhm_m2": 0.803}, "adhesion": {"lower Cu | upper Ru": {"work_of_adhesion_J_m2": {"r²SCAN": 3.38, "PBEsol": 3.66, "RPBE": 2.68}, "work_functions_of_the_parted_faces_in_r²SCAN_eV": {"lower half": 4.52, "upper half": 4.79}}}, "bonds_and_charges_in_r²SCAN": {"lower Cu | upper Ru": {"spacing_of_the_two_first_layers_A": 1.91, "their_ranges_of_heights_A": [0.68, 0.01], "pairs_of_the_two_materials": {"Cu-Ru": {"shortest_A": 2.48, "within_3.32_A": {"per_nm2": 51.6, "mean_A": 2.67}}}, "atoms_at_the_interface": {"lower Cu": {"Cu": {"atoms": 12, "mean_bader_charge_e": 0.03, "mean_hirshfeld_moment_muB": 0.0}}, "upper Ru": {"Ru": {"atoms": 6, "mean_bader_charge_e": -0.08, "mean_hirshfeld_moment_muB": -0.01}}}}, "the leads' deeper relaxed planes": {"lower Cu": {"Cu": {"atoms": 33, "mean_bader_charge_e": 0.0, "mean_hirshfeld_moment_muB": 0.0}}, "upper Ru": {"Ru": {"atoms": 24, "mean_bader_charge_e": 0.01, "mean_hirshfeld_moment_muB": 0.0}}}, "net_bader_charge_e_per_nm2": {"lower Cu": 0.4, "upper Ru": -0.4}}, "notes": ["r²SCAN found moments of up to 0.6 μB in the stack and 0.6 μB in the upper half, counting the slab's far faces.", "RPBE found moments of up to 0.3 μB in the stack and 0.3 μB in the upper half, counting the slab's far faces."], "structure": {"about": "The relaxed slab. Its first 33 atoms and its next 24 are perfect crystal, which the lower and the upper lead continue.", "cell_A": [[8.054, 0.0, 0.0], [-2.5514, 8.6594, 0.0], [0.0, 0.0, 37.0]], "atoms_A": [["Cu", 5.564, 4.723, 10.095], ["Cu", -1.721, 7.085, 10.095], ["Cu", 1.599, 0.787, 10.095], ["Cu", 2.367, 3.149, 10.095], ["Cu", 3.136, 5.511, 10.095], ["Cu", 3.904, 7.872, 10.095], ["Cu", 7.224, 1.574, 10.095], ["Cu", -0.061, 3.936, 10.095], ["Cu", 0.707, 6.298, 10.095], ["Cu", 4.027, 0.0, 10.095], ["Cu", 4.796, 2.362, 10.095], ["Cu", 3.966, 3.936, 8.298], ["Cu", 4.734, 6.298, 8.298], ["Cu", 0.0, 0.0, 8.298], ["Cu", 0.769, 2.362, 8.298], ["Cu", 1.537, 4.723, 8.298], ["Cu", 2.306, 7.085, 8.298], ["Cu", 5.626, 0.787, 8.298], ["Cu", 6.394, 3.149, 8.298], ["Cu", -0.891, 5.511, 8.298], ["Cu", -0.123, 7.872, 8.298], ["Cu", 3.197, 1.574, 8.298], ["Cu", 2.367, 3.149, 6.5], ["Cu", 3.136, 5.511, 6.5], ["Cu", 3.904, 7.872, 6.5], ["Cu", 7.224, 1.574, 6.5], ["Cu", -0.061, 3.936, 6.5], ["Cu", 0.707, 6.298, 6.5], ["Cu", 4.027, 0.0, 6.5], ["Cu", 4.796, 2.362, 6.5], ["Cu", 5.564, 4.723, 6.5], ["Cu", -1.721, 7.085, 6.5], ["Cu", 1.599, 0.787, 6.5], ["Ru", 0.806, 4.527, 26.466], ["Ru", 0.739, 0.197, 26.466], ["Ru", 6.175, 4.527, 26.466], ["Ru", 6.109, 0.197, 26.466], ["Ru", 3.491, 4.527, 26.466], ["Ru", 3.424, 0.197, 26.466], ["Ru", 2.115, 2.362, 27.247], ["Ru", -0.503, 6.692, 27.247], ["Ru", -0.57, 2.362, 27.247], ["Ru", 4.866, 6.692, 27.247], ["Ru", 4.8, 2.362, 27.247], ["Ru", 2.182, 6.692, 27.247], ["Ru", 2.148, 4.527, 28.803], ["Ru", 2.082, 0.197, 28.803], ["Ru", -0.536, 4.527, 28.803], ["Ru", 7.451, 0.197, 28.803], ["Ru", 4.833, 4.527, 28.803], ["Ru", 4.766, 0.197, 28.803], ["Ru", 3.457, 2.362, 29.584], ["Ru", 0.839, 6.692, 29.584], ["Ru", 0.773, 2.362, 29.584], ["Ru", -1.845, 6.692, 29.584], ["Ru", 6.142, 2.362, 29.584], ["Ru", 3.524, 6.692, 29.584], ["Cu", 4.987, 6.721, 17.992], ["Cu", 0.938, 0.33, 17.347], ["Cu", -0.659, 2.292, 17.872], ["Cu", 0.602, 4.393, 17.347], ["Cu", 2.056, 6.663, 17.991], ["Cu", 3.642, 8.606, 17.364], ["Cu", 6.004, 4.588, 17.31], ["Cu", -0.505, 6.692, 17.868], ["Cu", 3.59, 0.136, 17.31], ["Cu", 4.797, 2.362, 17.761], ["Cu", 3.401, 4.777, 17.363], ["Cu", 2.307, 7.174, 15.592], ["Cu", 5.405, 0.965, 15.456], ["Cu", 6.537, 3.092, 15.552], ["Cu", -0.738, 5.504, 15.52], ["Cu", -0.275, 7.879, 15.52], ["Cu", 3.055, 1.631, 15.551], ["Cu", 4.187, 3.758, 15.455], ["Cu", 4.734, 6.208, 15.592], ["Cu", 7.788, -0.007, 15.42], ["Cu", 0.769, 2.362, 15.686], ["Cu", 1.804, 4.729, 15.42], ["Cu", 0.753, 6.313, 13.735], ["Cu", 3.937, 0.023, 13.716], ["Cu", 4.796, 2.361, 13.603], ["Cu", 5.655, 4.7, 13.716], ["Cu", -1.767, 7.069, 13.735], ["Cu", 1.517, 0.804, 13.739], ["Cu", 2.4, 3.123, 13.686], ["Cu", 3.234, 5.505, 13.683], ["Cu", 3.806, 7.877, 13.683], ["Cu", 7.192, 1.6, 13.687], ["Cu", 0.021, 3.92, 13.74], ["Cu", -0.862, 5.511, 11.919], ["Cu", -0.152, 7.872, 11.919], ["Cu", 3.171, 1.565, 11.886], ["Cu", 3.984, 3.941, 11.88], ["Cu", 4.754, 6.299, 11.896], ["Cu", 8.034, 0.001, 11.912], ["Cu", 0.769, 2.362, 11.899], ["Cu", 1.557, 4.722, 11.912], ["Cu", 2.287, 7.083, 11.896], ["Cu", 5.608, 0.782, 11.88], ["Cu", 6.421, 3.159, 11.886], ["Ru", 4.808, 4.508, 19.521], ["Ru", 4.788, 0.217, 19.521], ["Ru", 2.117, 4.521, 19.526], ["Ru", 2.119, 0.197, 19.52], ["Ru", -0.577, 4.528, 19.52], ["Ru", 7.479, 0.204, 19.526], ["Ru", 6.138, 2.362, 20.245], ["Ru", 3.522, 6.692, 20.249], ["Ru", 3.458, 2.362, 20.245], ["Ru", 0.829, 6.691, 20.275], ["Ru", 0.771, 2.362, 20.23], ["Ru", -1.838, 6.693, 20.275], ["Ru", 6.162, 4.523, 21.795], ["Ru", 6.118, 0.2, 21.786], ["Ru", 3.479, 4.524, 21.786], ["Ru", 3.434, 0.201, 21.795], ["Ru", 0.79, 4.523, 21.787], ["Ru", 0.752, 0.202, 21.786], ["Ru", -0.571, 2.358, 22.539], ["Ru", 4.865, 6.695, 22.544], ["Ru", 4.798, 2.362, 22.548], ["Ru", 2.181, 6.689, 22.544], ["Ru", 2.114, 2.366, 22.539], ["Ru", -0.504, 6.692, 22.558], ["Ru", -0.54, 4.524, 24.134], ["Ru", 7.453, 0.198, 24.131], ["Ru", 4.83, 4.529, 24.133], ["Ru", 4.767, 0.196, 24.133], ["Ru", 2.145, 4.527, 24.131], ["Ru", 2.084, 0.201, 24.134], ["Ru", 0.772, 2.362, 24.911], ["Ru", -1.846, 6.693, 24.914], ["Ru", 6.141, 2.361, 24.91], ["Ru", 3.523, 6.692, 24.915], ["Ru", 3.457, 2.364, 24.91], ["Ru", 0.839, 6.691, 24.914], ["Cu", 2.199, 2.433, 17.872]]}, "run_times": ["r²SCAN relaxation of a bulk crystal, in our DFT code (1 atoms): 7 s on 8 vCPUs (AMD EPYC).", "r²SCAN relaxation of a bulk crystal, in our DFT code (2 atoms): 11 s on 16 vCPUs (AMD EPYC).", "r²SCAN relaxation of the bulk crystals on their common plane lattice, in our DFT code (1 atoms): 83 s on 16 vCPUs (AMD EPYC).", "search for the stack's forms with the learned potentials PET-MAD-XS and PET-MAD, 2 runs (138 atoms): 757 to 1,559 s each on 16 vCPUs (AMD EPYC, Intel Xeon).", "r²SCAN relaxation of the stack, in our DFT code, 5 runs (136 to 139 atoms): 18 to 40 s each on one H200.", "r²SCAN single point of a strained bulk crystal, in our DFT code (1 atoms): 58 s on 16 vCPUs (AMD EPYC).", "r²SCAN single point, in our DFT code, 4 runs (60 to 138 atoms): 33 to 223 s each on one H200.", "r²SCAN relaxation of one of the parted halves, in our DFT code, 3 runs (60 to 77 atoms): 13 to 15 s each on one H200.", "PBEsol relaxation of a bulk crystal, in our DFT code (1 atoms): 6 s on 8 vCPUs (AMD EPYC).", "PBEsol relaxation of a bulk crystal, in our DFT code (2 atoms): 11 s on 16 vCPUs (AMD EPYC).", "PBEsol single point, in our DFT code, 3 runs (60 to 138 atoms): 23 to 34 s each on one H200.", "RPBE relaxation of a bulk crystal, in our DFT code (1 atoms): 10 s on 8 vCPUs (AMD EPYC).", "RPBE relaxation of a bulk crystal, in our DFT code (2 atoms): 9 s on 16 vCPUs (AMD EPYC).", "RPBE single point, in our DFT code, 3 runs (60 to 138 atoms): 23 to 41 s each on one H200.", "PBEsol single point of a strained bulk crystal, in our DFT code (1 atoms): 31 s on 16 vCPUs (AMD EPYC).", "RPBE single point of a strained bulk crystal, in our DFT code (1 atoms): 41 s on 16 vCPUs (AMD EPYC).", "r²SCAN transmission in our DFT code (247 atoms): 117 s on one H200.", "PBEsol transmission in our DFT code (247 atoms): 108 s on one H200.", "LAK transmission in our DFT code (247 atoms): 154 s on one H200."]}